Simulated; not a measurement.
{"formula": "TaW", "space_group": "Fd-3m", "property": "phonon-limited electrical resistivity", "method": {"name": "Harmonic phonons and their coupling to the electrons by linear response in PBEsol, with spin–orbit coupling, and then the Boltzmann equation, whose result our own script scales to the converged plasma energy", "program": "dft", "known_error": "In our tests on 16 heavy metals it gave 0.6 to 1.3 times the measured resistivities, and typically 0.85 times."}, "notes": ["The resistivity is the ordered model's. Scattering by disorder is left out, and can far outweigh the phonons', so the disordered alloy's may be many times higher.", "The mesh of phonons stands for a supercell 14 Å wide. The electrons' smearing of 0.4 eV, with which the phonons were calculated, can hide a weak charge-density wave.", "The wire is a square one along an edge of the cubic cell, whose walls scatter every electron diffusely. Wires in other directions may differ: in our two tests on cubic metals, they gave up to 7% more in NiAl, and about twice as much in ReO₃.", "In our tests on 19 superconductors, which were without spin–orbit coupling, λ in PBEsol missed the value inferred from experiment by a factor of 1.4 on average.", "It's in PBEsol since the DFT code's linear response in r²SCAN doesn't take spin–orbit coupling."], "caution": "Some of these results are doubtful; see the notes after them.", "values": {"resistivity_300K_microohm_cm": 6.7, "resistivity_rise_300K_percent_per_K": 0.36, "resistivity_77K_microohm_cm": 0.99, "resistivity_of_8nm_wire_along_best_of_three_axes_300K_microohm_cm": 15, "current_weighted_mean_free_path_300K_nm": 11, "drude_lifetime_300K_fs": 12, "electronic_thermal_conductivity_by_wiedemann_franz_300K_W_per_m_K": 110, "plasma_energy_eV": 7.8, "root_mean_square_fermi_speed_1e6_m_per_s": 0.7, "states_of_both_spins_at_fermi_level_per_eV_per_atom": 0.8, "electron_phonon_coupling_lambda": 0.36, "transport_electron_phonon_coupling": 0.37, "phonon_energy_below_which_half_of_the_transport_coupling_lies_meV": 19, "phonon_energy_below_which_half_of_the_resistivity_at_77K_lies_meV": 18}, "structure": {"origin_choice": 2, "cell": {"a": 6.449}, "sites": [["Ta", "8a", 0.125, 0.125, 0.125], ["W", "8b", 0.375, 0.375, 0.375]], "relaxed_in": "r²SCAN", "starting_structure": "an ordered model of a disordered alloy, made by putting other elements into a structure from the Materials Project or the Crystallography Open Database and relaxing it with the learned potential PET-OMat"}, "ground_state": {"method": "r²SCAN", "program": "dft", "energy_above_hull_meV_per_atom": 39, "magnetic_order": "none"}, "notes_on_the_results": {"notes": ["The values aren't for the structure given, but for the one to which it relaxes again in PBEsol without spin–orbit coupling, where its volume is 1.7% smaller.", "The density of states is averaged over much less than 0.1 eV, and a mean over that range differs from it.", "In μΩ cm, the resistivity is 1207 times the transport coupling, λ_tr, over the square of the plasma energy in eV, times 0.96 for how fully 300 K excites the phonons, and times 0.97 for the rest: the current favours the states that scatter least, and the bands change within kT of the Fermi level. The rise with temperature and the value at 77 K are by Ziman's formula, which at 77 K lay 10 to 80% above the full Boltzmann equation in our tests.", "The mean free path isn't scaled to the converged plasma energy, and its convergence with the mesh for the Fermi surface wasn't checked. With an eighth of the points on the mesh for the Fermi surface, the resistivity comes out within 1%, and the wire's differs by under 1%. The full mesh's density of states is within 3% of the converged one. The phonons' own mesh wasn't refined. The phonons were calculated directly at none of the wavevectors that would double the primitive cell, so an instability there could be missed.", "The remaining notes are on the crystal's structure and ground state.", "The crystal lies 39 meV per atom above another structure of this formula, one from OQMD in space group Imma."]}, "run_times": {"this_property": ["PBEsol single point (4 atoms, 5×5×5 k-mesh): 3 s on 4 vCPUs (AMD EPYC).", "PBEsol relaxation, 2 runs (4 atoms): 4 s (8×8×8 k-mesh, 4 steps) and 8 s (15×15×15 k-mesh, 6 steps) on 4 vCPUs (AMD EPYC).", "PBEsol+SOC DFPT electron–phonon coupling with its ground state, Boltzmann resistivity and Eliashberg equations (4 atoms, 9×9×9 k-mesh, 3×3×3 q-mesh, 22×22×22 fine k- and q-mesh): 9.5 min on 60 vCPUs (AMD EPYC).", "Together these used 9.5 vCPU-hours."]}}